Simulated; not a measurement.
{"subject": "A step of wet etching: the Ge–Si bond of GeH(SiH₃)(OH)–SiH₃, attacked in water by water, helped by H₃PO₄, with 3 further water molecules", "context": "The cluster is a free molecule that stands for one site of SiGe, with no lattice to hold it. The etchant is met in hot phosphoric acid. Clusters and etchants are crossed systematically, so this needn't be a workable etch, and one step's rate isn't a film's etch rate.", "cluster_smiles": "[OH][GeH:1]([SiH3])[SiH3:2]", "etchant_smiles": "[OH2:3].OP(O)(O)=O", "numbered_atoms": "1 is the centre, 2 leaves it, and 3 or an atom like it attacks. Protons on N, O, S and halogens are free to move, so the names are of the starting forms.", "total_charge": 0, "method": {"search": "A learned potential (OrbMol-v2), with a correction for the solvent that we fitted to DFT, searched at random for the complexes, intermediates and saddles, with protons passing directly or by way of the other molecules. It kept only paths on which the named etchant breaks the named bond, though a water may bind the centre too, and which leave the cluster's other bonds whole. So an attack by another of the molecules, on another bond or on a capping group may be faster. Most of that search ran on a quicker network that we taught to copy the potential, which then refined the lowest. All structures are closed shells, so no path by way of radicals, or of the solid's own electrons and holes, was searched.", "structures_and_vibrations": "B3LYP-D4 in PySCF, in a C-PCM continuum of water with SMD's radii (but at least 2 Å for metals), then converged the lowest candidates, followed each saddle downhill to both its ends by relaxations in short steps, and gave the vibrations, by differences of its forces. Its basis is def2-SVP on H to F, and def2-TZVP on heavier atoms without the main groups' f functions, with diffuse functions on N, chalcogens and halogens. Every structure, vibration and energy here is from DFT or beyond. ", "energies": "Final energies are single points by PySCF, in the def2-TZVPD basis with density fitting, in SMD's continuum of water at 25 °C, with SMD18's radii for Br and I and at least 2 Å for each metal. Elements past Kr have def2's scalar-relativistic core potentials, and there is no other relativity, no spin–orbit coupling and no counterpoise correction. The second continuum is C-PCM, with 1.2 times the van der Waals radii (1.32 Å for H, and at least 2.4 Å for metals) and no surface tensions. The values in a vacuum are on the same structures. There most ions with two or more negative charges don't bind their last electrons, which only the basis holds in. CCSD(T) is a composite estimate of its basis limit in a vacuum, with ωB97M-V's solvation energy added: Hartree–Fock in quadruple zeta, MP2's correlation extrapolated from triple and quadruple zeta (both by PySCF), and Psi4's DLPNO-CCSD(T) less its local MP2 in triple zeta, with its normal cut-offs, but for a tight one on pairs and looser ones on triples. The bases are jun-cc-pV(n+d)Z for H, B to F and Al to Cl, cc-pwCVnZ for the d block, and aug-cc-pwCVnZ less its highest diffuse shell for the heavier p block, with core potentials from Cu on. The d block's outer cores and the heavier p block's d shells are correlated, and other cores are frozen. On 14 small reactions of ours, the local approximation was 0.014 eV (0.6% of their mean size) from canonical CCSD(T) on average, and at most 0.04 eV (3%), and bound every complex a little too weakly.", "charges_and_bond_orders": "Charges, Wiberg's bond orders (both in intrinsic atomic orbitals) and frontier levels are ωB97M-V's in SMD. Atoms are numbered by their lines in that point's own structure, and angles are in degrees.", "free_energies": "A free energy adds to each method's energy the zero-point and thermal terms of a rigid rotor and harmonic oscillator, with Grimme's free-rotor entropy for soft modes, at 1 mol/L. Each state is the lowest arrangement that was found for it, with no symmetry number or entropy of conformers, so values are for one bond. Changes of conformer and of hydrogen bonds, the moves of protons away from an intermediate's centre or within the reactants' and products' complexes, and a metal's uptake of water are all taken to be fast.", "barriers_and_rates": "The barrier is the largest rise in free energy along the path, from the separate reactants, their complex, or any intermediate that is reached before that rise's top. B3LYP-D4, with estimated thermal terms, judges which minima off the path are so reached. But where such a minimum seemed deep enough to raise the barrier, and its way in lay within about 30 kJ/mol of that top, ωB97M-V at 25 °C settles it for all methods. Every method's barrier is along the path that is lowest by ωB97M-V, which needn't be its own lowest. Rates are Eyring's, with no tunnelling or recrossing. The continuum is that of pure water at 25 °C at every temperature, which is a rough stand-in for a hot or concentrated bath, and its own entropy is counted in the energy. Bringing molecules together costs a gas's entropy here, so a barrier from the separate reactants probably grows too fast with temperature, by roughly 15 kJ/mol in 100 K, and these rates give no reliable activation energy."}, "known_errors": "These calculations missed their check against measurements, in every method. On 31 measured rates of molecules in water, ωB97M-V's barriers are 13 kJ/mol (17%) off on average, which is over a hundredfold in rate. It orders 49 of 53 clearly different pairs of molecules' rates rightly, but its differences are about as far off as the measured ones are large. Against 19 etch rates of Si, Ge and their compounds, each taken as one site's barrier, it's 27 kJ/mol (30%) off, and orders only 16 of 21 clear pairs rightly, so it doesn't predict selectivities. Its 22 activation energies are 30 kJ/mol (51%) too low on average. No molecule tested an oxidation, fluoride's attack on Si, or any bond of Si or Ge but Si–O, and nothing tested HfO₂, ZrO₂, a low-k film or any III–V compound but AlN. For bonds of Ge, ωB97M-V rightly makes SiGe slower than Si in TMAH, but with a barrier 40 kJ/mol (46%) too high. That of Ge in H₂O₂ is 57 (83%) too high, which wrongly makes it slower than Si there, though it really etches far faster. Water's own path also runs in such a bath, so a barrier above water's doesn't mean that this etchant slows the step. In our own tests, three new searches in place of the one, with an earlier and less thorough way of following them up, moved 102 barriers by 4 kJ/mol (6%) on average, 13 of them by over 10, and by at most 26. Converging and vibrating the structures again in a triple-zeta basis on every atom moved 21 smaller cases' barriers by 1.2 kJ/mol (1.4%) on average, and by at most 4. The forces leave out the grid's response. Adding it, on a finer grid, moved 34 structures' free energies by 0.3 kJ/mol on average (0.4% of a typical barrier), and by at most 3.", "separate_reactants": {"about": "The zero of every level is the cluster alone at 1 mol/L, and the etchant together with its waters at 1 mol/L, each in the continuum.", "cluster": {"centre": "Ge2", "centre's_charge": 0.5, "centre's_neighbours": [{"atoms": "Ge2–Si4", "group": "SiH₃, which leaves", "length_ang": 2.402, "bond_order": 0.96, "charge": 0.42}, {"atoms": "Ge2–O1", "group": "OH", "length_ang": 1.845, "bond_order": 0.73, "charge": -0.89, "hydrogen_bonds_accepted": 0, "angle_from_the_leaving_atom": 108}, {"atoms": "Ge2–Si3", "group": "SiH₃", "length_ang": 2.402, "bond_order": 0.96, "charge": 0.42, "angle_from_the_leaving_atom": 115}, {"atoms": "Ge2–H6", "group": "H", "length_ang": 1.542, "bond_order": 0.95, "charge": -0.08, "angle_from_the_leaving_atom": 112}], "highest_filled_eV": -9.269, "lowest_empty_eV": 0.856}, "etchant_with_its_waters": {"molecules": "H₃PO₄ + 4 H₂O", "highest_filled_eV": -11.133}}, "mechanism": "direct: no adduct of the new group was found to lie on the path", "lowest_path_found": [{"point": "the reactants' complex", "molecules": "H₃PO₄ + GeSi₂H₈O + 4 H₂O", "free_energy_at_25_C_kJ_per_mol": {"ωB97M-V": 23.6, "PBE0-D3(BJ)": 18.0, "r²SCAN-D4": 19.1, "LC-ωPBE-D3(BJ)": 22.3, "ωB97M-V in C-PCM": 28.7}, "energy_without_thermal_terms_by_ωB97M-V_kJ_per_mol": -40.1, "centre": "Ge2", "centre's_charge": 0.47, "centre's_neighbours": [{"atoms": "Ge2–Si4", "group": "SiH₃, which leaves", "length_ang": 2.399, "bond_order": 0.97, "charge": 0.43}, {"atoms": "Ge2–O1", "group": "OH", "length_ang": 1.858, "bond_order": 0.68, "charge": -0.79, "hydrogen_bonds_accepted": 2, "angle_from_the_leaving_atom": 105}, {"atoms": "Ge2–Si3", "group": "SiH₃", "length_ang": 2.395, "bond_order": 0.98, "charge": 0.44, "angle_from_the_leaving_atom": 117}, {"atoms": "Ge2–H15", "group": "H", "length_ang": 1.544, "bond_order": 0.94, "charge": -0.07, "angle_from_the_leaving_atom": 113}]}, {"point": "saddle 1", "what": "Between the two ends of its descents, Ge2–O13 forms, Ge2–Si4 breaks and H32 moves from O13 to O11.", "unstable_mode_per_cm": "62i", "that_mode_mostly_changes": ["Ge2–Si4"], "free_energy_at_25_C_kJ_per_mol": {"ωB97M-V": 168.8, "PBE0-D3(BJ)": 161.7, "r²SCAN-D4": 161.4, "LC-ωPBE-D3(BJ)": 175.7, "ωB97M-V in C-PCM": 176.0}, "energy_without_thermal_terms_by_ωB97M-V_kJ_per_mol": 114.9, "centre": "Ge2", "centre's_charge": 0.96, "centre's_neighbours": [{"atoms": "Ge2–Si4", "group": "SiH₃, which leaves", "length_ang": 3.498, "bond_order": 0.11, "charge": -0.28}, {"atoms": "Ge2–O1", "group": "OH", "length_ang": 1.842, "bond_order": 0.67, "charge": -0.81, "hydrogen_bonds_accepted": 1, "angle_from_the_leaving_atom": 72}, {"atoms": "Ge2–Si3", "group": "SiH₃", "length_ang": 2.39, "bond_order": 0.95, "charge": 0.42, "angle_from_the_leaving_atom": 76}, {"atoms": "Ge2–O13", "group": "OH", "length_ang": 1.85, "bond_order": 0.69, "charge": -0.81, "hydrogen_bonds_accepted": 1, "angle_from_the_leaving_atom": 170}, {"atoms": "Ge2–H15", "group": "H", "length_ang": 1.537, "bond_order": 0.91, "charge": -0.09, "angle_from_the_leaving_atom": 81}], "other_changing_bonds": [{"atoms": "O11–H32", "length_ang": 1.036, "bond_order": 0.63}, {"atoms": "O13–H32", "length_ang": 1.503, "bond_order": 0.2}]}, {"point": "intermediate 1", "what": "an intermediate with the bond broken and a new group on the centre", "molecules": "H₃PO₄ + GeSiH₆O₂ + SiH₃⁻ + H₃O⁺ + 2 H₂O", "free_energy_at_25_C_kJ_per_mol": {"ωB97M-V": 167.5, "PBE0-D3(BJ)": 156.8, "r²SCAN-D4": 155.6, "LC-ωPBE-D3(BJ)": 173.6, "ωB97M-V in C-PCM": 175.2}, "energy_without_thermal_terms_by_ωB97M-V_kJ_per_mol": 118.7, "centre": "Ge2", "centre's_charge": 0.99, "centre's_neighbours": [{"atoms": "Ge2–Si4", "group": "SiH₃, which leaves", "length_ang": 4.078, "bond_order": 0, "charge": -0.24}, {"atoms": "Ge2–O1", "group": "OH", "length_ang": 1.809, "bond_order": 0.77, "charge": -0.82, "hydrogen_bonds_accepted": 1, "angle_from_the_leaving_atom": 51}, {"atoms": "Ge2–Si3", "group": "SiH₃", "length_ang": 2.4, "bond_order": 0.95, "charge": 0.43, "angle_from_the_leaving_atom": 68}, {"atoms": "Ge2–O13", "group": "OH", "length_ang": 1.865, "bond_order": 0.64, "charge": -0.78, "hydrogen_bonds_accepted": 2, "angle_from_the_leaving_atom": 91}, {"atoms": "Ge2–H15", "group": "H", "length_ang": 1.533, "bond_order": 0.93, "charge": -0.07, "angle_from_the_leaving_atom": 154}], "imaginary_modes_counted_as_real_per_cm": ["53i"]}, {"point": "saddle 2", "what": "Between the two ends of its descents, H32 moves from O11 to O13.", "unstable_mode_per_cm": "461i", "that_mode_mostly_changes": ["O11–H32", "O13–H32"], "free_energy_at_25_C_kJ_per_mol": {"ωB97M-V": 166.1, "PBE0-D3(BJ)": 155.1, "r²SCAN-D4": 153.2, "LC-ωPBE-D3(BJ)": 173.7, "ωB97M-V in C-PCM": 172.4}, "energy_without_thermal_terms_by_ωB97M-V_kJ_per_mol": 117.3, "note": "By ωB97M-V, with the thermal terms, it lies under a neighbouring minimum, and so is no barrier from that side.", "centre": "Ge2", "centre's_charge": 0.99, "centre's_neighbours": [{"atoms": "Ge2–Si4", "group": "SiH₃, which leaves", "length_ang": 4.184, "bond_order": 0, "charge": -0.23}, {"atoms": "Ge2–O1", "group": "OH", "length_ang": 1.811, "bond_order": 0.76, "charge": -0.82, "hydrogen_bonds_accepted": 1, "angle_from_the_leaving_atom": 47}, {"atoms": "Ge2–Si3", "group": "SiH₃", "length_ang": 2.395, "bond_order": 0.95, "charge": 0.44, "angle_from_the_leaving_atom": 67}, {"atoms": "Ge2–O13", "group": "OH₂", "length_ang": 1.873, "bond_order": 0.63, "charge": -0.73, "hydrogen_bonds_accepted": 0, "angle_from_the_leaving_atom": 107}, {"atoms": "Ge2–H15", "group": "H", "length_ang": 1.531, "bond_order": 0.93, "charge": -0.07, "angle_from_the_leaving_atom": 144}], "other_changing_bonds": [{"atoms": "O11–H32", "length_ang": 1.258, "bond_order": 0.37}, {"atoms": "O13–H32", "length_ang": 1.164, "bond_order": 0.47}]}, {"point": "intermediate 2", "what": "an intermediate with the bond broken and a new group on the centre", "molecules": "H₃PO₄ + GeSiH₇O₂⁺ + SiH₃⁻ + 3 H₂O", "free_energy_at_25_C_kJ_per_mol": {"ωB97M-V": 168.1, "PBE0-D3(BJ)": 159.2, "r²SCAN-D4": 158.5, "LC-ωPBE-D3(BJ)": 177.3, "ωB97M-V in C-PCM": 174.8}, "energy_without_thermal_terms_by_ωB97M-V_kJ_per_mol": 114.2, "centre": "Ge2", "centre's_charge": 0.98, "centre's_neighbours": [{"atoms": "Ge2–Si4", "group": "SiH₃, which leaves", "length_ang": 4.154, "bond_order": 0, "charge": -0.22}, {"atoms": "Ge2–O1", "group": "OH", "length_ang": 1.802, "bond_order": 0.79, "charge": -0.82, "hydrogen_bonds_accepted": 1, "angle_from_the_leaving_atom": 47}, {"atoms": "Ge2–Si3", "group": "SiH₃", "length_ang": 2.399, "bond_order": 0.95, "charge": 0.45, "angle_from_the_leaving_atom": 68}, {"atoms": "Ge2–O13", "group": "OH₂", "length_ang": 1.91, "bond_order": 0.57, "charge": -0.68, "hydrogen_bonds_accepted": 0, "angle_from_the_leaving_atom": 105}, {"atoms": "Ge2–H15", "group": "H", "length_ang": 1.529, "bond_order": 0.94, "charge": -0.06, "angle_from_the_leaving_atom": 147}]}, {"point": "saddle 3", "what": "Between the two ends of its descents, H28 moves from O11 to Si4 and H32 moves from O13 to O11.", "unstable_mode_per_cm": "341i", "that_mode_mostly_changes": ["O11–H32", "O13–H32"], "free_energy_at_25_C_kJ_per_mol": {"ωB97M-V": 161.5, "PBE0-D3(BJ)": 151.4, "r²SCAN-D4": 149.5, "LC-ωPBE-D3(BJ)": 167.1, "ωB97M-V in C-PCM": 170.5}, "energy_without_thermal_terms_by_ωB97M-V_kJ_per_mol": 119.0, "note": "By ωB97M-V, with the thermal terms, it lies under a neighbouring minimum, and so is no barrier from that side.", "centre": "Ge2", "centre's_charge": 0.98, "centre's_neighbours": [{"atoms": "Ge2–Si4", "group": "SiH₃, which leaves", "length_ang": 4.201, "bond_order": 0, "charge": -0.27}, {"atoms": "Ge2–O1", "group": "OH", "length_ang": 1.812, "bond_order": 0.76, "charge": -0.81, "hydrogen_bonds_accepted": 1, "angle_from_the_leaving_atom": 50}, {"atoms": "Ge2–Si3", "group": "SiH₃", "length_ang": 2.395, "bond_order": 0.95, "charge": 0.45, "angle_from_the_leaving_atom": 69}, {"atoms": "Ge2–O13", "group": "OH₂", "length_ang": 1.886, "bond_order": 0.61, "charge": -0.72, "hydrogen_bonds_accepted": 0, "angle_from_the_leaving_atom": 91}, {"atoms": "Ge2–H15", "group": "H", "length_ang": 1.529, "bond_order": 0.94, "charge": -0.06, "angle_from_the_leaving_atom": 154}], "other_changing_bonds": [{"atoms": "O11–H32", "length_ang": 1.29, "bond_order": 0.35}, {"atoms": "O13–H32", "length_ang": 1.142, "bond_order": 0.49}]}, {"point": "the products' complex", "molecules": "H₃PO₄ + GeSiH₆O₂ + SiH₄ + 3 H₂O", "free_energy_at_25_C_kJ_per_mol": {"ωB97M-V": -9.5, "PBE0-D3(BJ)": 3.2, "r²SCAN-D4": -7.8, "LC-ωPBE-D3(BJ)": -4.6, "ωB97M-V in C-PCM": -3.3}, "energy_without_thermal_terms_by_ωB97M-V_kJ_per_mol": -57.8, "centre": "Ge2", "centre's_charge": 0.99, "centre's_neighbours": [{"atoms": "Ge2–Si4", "group": "SiH₄, which leaves", "length_ang": 4.395, "bond_order": 0, "charge": 0.57}, {"atoms": "Ge2–O1", "group": "OH", "length_ang": 1.827, "bond_order": 0.73, "charge": -0.83, "hydrogen_bonds_accepted": 1}, {"atoms": "Ge2–Si3", "group": "SiH₃", "length_ang": 2.399, "bond_order": 0.95, "charge": 0.43}, {"atoms": "Ge2–O12", "group": "OH", "length_ang": 1.828, "bond_order": 0.73, "charge": -0.83, "hydrogen_bonds_accepted": 1}, {"atoms": "Ge2–H15", "group": "H", "length_ang": 1.531, "bond_order": 0.93, "charge": -0.08}], "imaginary_modes_counted_as_real_per_cm": ["24i"]}], "barrier": {"at_25_C_kJ_per_mol": {"ωB97M-V": 168.8, "PBE0-D3(BJ)": 161.7, "r²SCAN-D4": 161.4, "LC-ωPBE-D3(BJ)": 177.3, "ωB97M-V in C-PCM": 176.0}, "range_over_the_methods_kJ_per_mol": 15.9, "that_range_as_percent_of_ωB97M-V's_barrier": 9, "by_ωB97M-V_it_runs": "from the separate reactants to saddle 1", "its_parts_by_ωB97M-V_kJ_per_mol": {"energy_in_a_vacuum": 125.6, "the_continuum": -10.7, "zero_point_energy": -2.0, "thermal_enthalpy": -1.6, "minus_T_times_entropy": 57.5}, "the_same_rise_by_the_structures'_B3LYP-D4_kJ_per_mol": 174.9}, "rates": [{"celsius": 25, "barrier_by_ωB97M-V_kJ_per_mol": 168.8, "log10_of_the_rate_per_second_with_1_mol_per_L_of_etchant": {"ωB97M-V": -16.8, "PBE0-D3(BJ)": -15.5, "r²SCAN-D4": -15.5, "LC-ωPBE-D3(BJ)": -18.3, "ωB97M-V in C-PCM": -18.0}, "log10_of_the_dilute_rate_constant_from_the_separate_reactants_by_ωB97M-V_L_per_mol_s": -16.8}, {"celsius": 80, "barrier_by_ωB97M-V_kJ_per_mol": 179.8, "log10_of_the_rate_per_second_with_1_mol_per_L_of_etchant": {"ωB97M-V": -13.7, "PBE0-D3(BJ)": -12.7, "r²SCAN-D4": -12.6, "LC-ωPBE-D3(BJ)": -15.0, "ωB97M-V in C-PCM": -14.8}}, {"celsius": 160, "barrier_by_ωB97M-V_kJ_per_mol": 196.0, "log10_of_the_rate_per_second_with_1_mol_per_L_of_etchant": {"ωB97M-V": -10.7, "PBE0-D3(BJ)": -9.8, "r²SCAN-D4": -9.8, "LC-ωPBE-D3(BJ)": -11.7, "ωB97M-V in C-PCM": -11.5}}], "another_path": {"mechanism": "dissociative: the bond breaks before the new group binds", "points": ["the reactants' complex", {"point": "saddle 4", "what": "Between the two ends of its descents, Ge2–Si4 breaks and H24 moves from O6 to Si4.", "unstable_mode_per_cm": "1210i", "that_mode_mostly_changes": ["O6–H24", "Si4–H24"], "free_energy_at_25_C_kJ_per_mol": {"ωB97M-V": 192.8, "PBE0-D3(BJ)": 181.0, "r²SCAN-D4": 172.9, "LC-ωPBE-D3(BJ)": 191.5, "ωB97M-V in C-PCM": 198.7}, "energy_without_thermal_terms_by_ωB97M-V_kJ_per_mol": 146.5, "centre": "Ge2", "centre's_charge": 0.7, "centre's_neighbours": [{"atoms": "Ge2–Si4", "group": "SiH₄, which leaves", "length_ang": 2.673, "bond_order": 0.44, "charge": 0.56}, {"atoms": "Ge2–O1", "group": "OH", "length_ang": 1.791, "bond_order": 0.82, "charge": -0.88, "hydrogen_bonds_accepted": 0, "angle_from_the_leaving_atom": 90}, {"atoms": "Ge2–Si3", "group": "SiH₃", "length_ang": 2.398, "bond_order": 0.94, "charge": 0.48, "angle_from_the_leaving_atom": 97}, {"atoms": "Ge2–H15", "group": "H", "length_ang": 1.532, "bond_order": 0.92, "charge": -0.05, "angle_from_the_leaving_atom": 122}], "other_changing_bonds": [{"atoms": "Si4–H24", "length_ang": 1.734, "bond_order": 0.43}, {"atoms": "O6–H24", "length_ang": 1.445, "bond_order": 0.2}]}, {"point": "intermediate 3", "what": "an intermediate with the bond broken and nothing in its place", "molecules": "H₂PO₄⁻ + GeSiH₅O⁺ + SiH₄ + 4 H₂O", "free_energy_at_25_C_kJ_per_mol": {"ωB97M-V": 123.6, "PBE0-D3(BJ)": 136.5, "r²SCAN-D4": 128.4, "LC-ωPBE-D3(BJ)": 135.2, "ωB97M-V in C-PCM": 136.4}, "energy_without_thermal_terms_by_ωB97M-V_kJ_per_mol": 70.2, "centre": "Ge2", "centre's_charge": 0.93, "centre's_neighbours": [{"atoms": "Ge2–Si4", "group": "SiH₄, which leaves", "length_ang": 3.276, "bond_order": 0.12, "charge": 0.75}, {"atoms": "Ge2–O1", "group": "OH", "length_ang": 1.763, "bond_order": 0.92, "charge": -0.82, "hydrogen_bonds_accepted": 1, "angle_from_the_leaving_atom": 88}, {"atoms": "Ge2–Si3", "group": "SiH₃", "length_ang": 2.403, "bond_order": 0.92, "charge": 0.52, "angle_from_the_leaving_atom": 105}, {"atoms": "Ge2–H15", "group": "H", "length_ang": 1.535, "bond_order": 0.93, "charge": -0.04, "angle_from_the_leaving_atom": 99}]}, {"point": "saddle 5", "what": "Between the two ends of its descents, Ge2–O11 forms and H28 moves from O11 to O9.", "unstable_mode_per_cm": "66i", "that_mode_mostly_changes": ["Ge2–O11"], "free_energy_at_25_C_kJ_per_mol": {"ωB97M-V": 130.8, "PBE0-D3(BJ)": 150.1, "r²SCAN-D4": 139.6, "LC-ωPBE-D3(BJ)": 145.0, "ωB97M-V in C-PCM": 139.7}, "energy_without_thermal_terms_by_ωB97M-V_kJ_per_mol": 81.5, "centre": "Ge2", "centre's_charge": 0.92, "centre's_neighbours": [{"atoms": "Ge2–Si4", "group": "SiH₄, which leaves", "length_ang": 3.302, "bond_order": 0.11, "charge": 0.74}, {"atoms": "Ge2–O1", "group": "OH", "length_ang": 1.762, "bond_order": 0.92, "charge": -0.83, "hydrogen_bonds_accepted": 0, "angle_from_the_leaving_atom": 84}, {"atoms": "Ge2–Si3", "group": "SiH₃", "length_ang": 2.402, "bond_order": 0.92, "charge": 0.52, "angle_from_the_leaving_atom": 100}, {"atoms": "Ge2–O11", "group": "OH₂", "length_ang": 3.043, "bond_order": 0.06, "charge": -0.79, "hydrogen_bonds_accepted": 0, "angle_from_the_leaving_atom": 137}, {"atoms": "Ge2–H15", "group": "H", "length_ang": 1.537, "bond_order": 0.93, "charge": -0.04, "angle_from_the_leaving_atom": 100}]}, "the products' complex"], "barrier_at_25_C_kJ_per_mol": {"ωB97M-V": 192.8, "PBE0-D3(BJ)": 181.0, "r²SCAN-D4": 172.9, "LC-ωPBE-D3(BJ)": 191.5, "ωB97M-V in C-PCM": 198.7}}, "net_reaction": {"about": "That bond's reaction with the neutral reagent, between separate molecules in the continuum with no explicit water, each at 1 mol/L but for water, which is pure. Against eight measured equilibria, ωB97M-V's net reactions are 28 kJ/mol (109%) too favourable for the four in which HF replaces a borate's OH, and 6 (47%) off on average for the rest.", "smiles": "O + [OH][GeH]([SiH3])[SiH3] >> [OH][GeH]([OH])[SiH3] + [SiH4]", "free_energy_at_25_C_kJ_per_mol": {"ωB97M-V": -33.1, "PBE0-D3(BJ)": -16.0, "r²SCAN-D4": -27.5, "LC-ωPBE-D3(BJ)": -24.0, "CCSD(T)": -26.7, "ωB97M-V in C-PCM": -34.2}, "energy_without_thermal_terms_by_ωB97M-V_kJ_per_mol": -15.3}, "other_saddles_or_held_points": {"about": "These are the structures' own B3LYP-D4 energies, with no thermal terms, above the reactants' complex. None is on the paths above.", "list": [{"between": ["the reactants' complex", "the products' complex"], "is_a_saddle": true, "energy_kJ_per_mol": 179.9, "changing_bonds_ang": ["Ge–Si 3.46", "Si–H 2.34", "O–H 1.48", "O–H 1.05"]}, {"between": ["the reactants' complex", "intermediate 2"], "is_a_saddle": true, "energy_kJ_per_mol": 181.6, "changing_bonds_ang": ["Ge–Si 3.60", "Ge–O 1.92"]}]}, "starts_in_the_search": 8821, "series": ["Ge(SiH₃)–SiH₃, with H or OH on the centre, in which what changes is the number of OH groups on the centre", "GeH(SiH₃)(OH)–SiH₃ with each etchant"], "structures_ang": {"the separate cluster": ["O -0.062 -1.923 1.148", "Ge 0.509 -0.267 0.570", "Si -1.205 1.333 1.089", "Si 1.058 -0.444 -1.761", "H -0.868 -2.200 0.685", "H 1.766 -0.060 1.440", "H -2.443 0.994 0.341", "H -0.759 2.695 0.695", "H -1.500 1.316 2.546", "H -0.163 -0.792 -2.533", "H 1.589 0.853 -2.253", "H 2.079 -1.503 -1.968"], "the reactants' complex": ["O 0.008 0.910 0.289", "Ge -1.455 1.806 1.002", "Si -1.702 0.685 3.103", "Si -3.213 1.542 -0.608", "O -0.792 -0.759 -2.946", "O -0.449 -1.559 -0.204", "P 0.660 -2.646 0.071", "O 1.348 -2.279 1.441", "O 1.744 -2.513 -1.066", "O 0.092 -4.009 0.093", "O 0.902 1.325 -2.200", "O 2.274 0.169 1.446", "O 3.026 -0.224 -1.161", "H 0.291 1.219 -0.618", "H -1.001 3.275 1.151", "H -2.806 1.305 3.877", "H -0.435 0.792 3.871", "H -2.011 -0.746 2.858", "H -3.521 0.099 -0.761", "H -4.430 2.261 -0.151", "H -2.776 2.092 -1.916", "H -1.706 -0.496 -3.133", "H -0.819 -1.148 -2.049", "H -0.239 -0.578 0.027", "H 1.750 -1.353 1.512", "H 2.244 -1.637 -1.128", "H 0.307 0.637 -2.580", "H 1.732 0.844 -1.996", "H 2.579 0.620 2.248", "H 1.433 0.613 1.154", "H 3.010 0.026 -0.207", "H 3.960 -0.275 -1.416"], "saddle 1": ["O 1.215 -1.426 -0.225", "Ge 0.083 -1.375 -1.677", "Si -2.192 -0.809 -1.206", "Si -1.021 -3.905 0.470", "O -1.070 -1.305 2.817", "O 1.150 2.943 1.909", "P 0.523 1.549 1.539", "O 0.033 1.027 2.926", "O 1.728 0.690 1.041", "O -0.581 1.633 0.527", "O 0.235 2.377 -1.729", "O 2.064 3.882 -0.461", "O 0.829 0.066 -2.565", "H 0.796 -2.090 0.373", "H 0.415 -2.595 -2.551", "H -3.010 -1.943 -1.702", "H -2.550 0.416 -1.968", "H -2.417 -0.601 0.235", "H -0.311 -5.069 1.147", "H -1.307 -4.580 -0.862", "H -2.394 -4.089 1.100", "H -2.038 -1.225 2.844", "H -0.890 -1.834 2.004", "H 1.526 3.404 1.106", "H -0.412 0.106 2.888", "H 1.496 -0.173 0.513", "H 1.015 2.933 -1.444", "H -0.196 2.094 -0.824", "H 1.976 4.834 -0.632", "H 3.008 3.687 -0.585", "H 1.730 -0.101 -2.886", "H 0.569 1.480 -2.125"], "intermediate 1": ["O 0.205 -1.449 -0.720", "Ge 0.257 -0.599 -2.317", "Si -1.490 -1.346 -3.783", "Si -2.962 -2.036 -0.266", "O 3.763 -0.065 4.361", "O 1.690 1.801 1.968", "P 0.900 0.475 2.242", "O 1.263 0.087 3.708", "O 1.488 -0.620 1.296", "O -0.588 0.618 2.132", "O -1.860 1.270 0.098", "O 1.963 2.415 -0.508", "O -0.118 1.145 -1.774", "H -0.756 -1.733 -0.512", "H 1.736 -0.594 -2.722", "H -2.768 -0.748 -3.337", "H -1.540 -2.825 -3.748", "H -1.163 -0.879 -5.154", "H -3.959 -2.646 -1.238", "H -3.632 -0.649 -0.199", "H -3.561 -2.568 1.027", "H 4.253 0.723 4.074", "H 4.209 -0.807 3.921", "H 1.794 2.067 0.981", "H 2.253 0.028 3.938", "H 0.929 -0.931 0.481", "H -1.316 1.006 0.964", "H -2.508 0.536 -0.061", "H 1.854 3.366 -0.664", "H 1.218 1.982 -0.994", "H -0.364 1.732 -2.510", "H -1.190 1.246 -0.682"], "saddle 2": ["O 1.601 -1.455 0.344", "Ge 1.377 -1.427 -1.452", "Si -0.337 -2.927 -2.192", "Si -0.934 -2.930 1.695", "O -1.808 0.517 1.169", "O 2.251 0.619 1.614", "P 1.579 1.971 1.236", "O 2.425 3.089 1.958", "O 0.173 2.059 1.922", "O 1.558 2.253 -0.230", "O -1.563 0.966 -1.495", "O -0.731 3.495 -1.235", "O 0.737 0.297 -1.808", "H 0.804 -1.921 0.807", "H 2.790 -1.394 -2.042", "H -0.010 -4.283 -1.699", "H -0.333 -2.902 -3.676", "H -1.637 -2.452 -1.672", "H -1.690 -4.068 1.030", "H -2.153 -2.036 1.953", "H -0.844 -3.510 3.099", "H -2.634 0.849 1.557", "H -1.767 -0.431 1.422", "H 1.969 -0.232 1.078", "H 2.501 3.015 2.926", "H -0.552 1.420 1.625", "H -1.410 1.954 -1.481", "H -1.759 0.738 -0.549", "H 0.141 3.184 -0.899", "H -0.533 3.978 -2.052", "H 1.183 1.017 -1.270", "H -0.392 0.547 -1.682"], "intermediate 2": ["O 1.643 -1.574 0.160", "Ge 1.368 -1.306 -1.600", "Si -0.401 -2.656 -2.497", "Si -0.928 -3.073 1.378", "O -1.724 0.512 1.342", "O 2.428 0.288 1.686", "P 1.680 1.645 1.563", "O 2.620 2.572 2.430", "O 0.330 1.604 2.340", "O 1.521 2.115 0.146", "O -1.688 1.185 -1.323", "O -0.714 3.585 -0.660", "O 0.744 0.497 -1.682", "H 0.832 -2.061 0.588", "H 2.752 -1.145 -2.227", "H -0.103 -4.065 -2.158", "H -0.400 -2.458 -3.967", "H -1.678 -2.198 -1.908", "H -1.759 -4.077 0.594", "H -2.086 -2.163 1.794", "H -0.825 -3.845 2.685", "H -1.796 0.659 0.370", "H -1.725 -0.458 1.462", "H 2.111 -0.471 1.053", "H 2.331 3.498 2.515", "H -0.488 1.146 1.890", "H -2.375 1.125 -2.004", "H -1.501 2.152 -1.164", "H -1.146 3.998 0.103", "H 0.101 3.169 -0.299", "H 1.141 1.131 -0.981", "H -0.264 0.669 -1.627"], "saddle 3": ["O 0.077 -1.501 -0.225", "Ge -0.797 -1.314 -1.802", "Si -2.952 -2.358 -1.773", "Si -2.283 -1.584 2.118", "O 3.664 0.689 3.651", "O 2.640 2.025 -0.946", "P 2.260 1.352 0.424", "O 3.563 1.644 1.239", "O 2.234 -0.203 0.229", "O 1.010 1.889 1.034", "O -1.490 1.315 0.440", "O 0.811 1.998 -2.868", "O -1.167 0.535 -1.839", "H -0.581 -1.441 0.540", "H 0.257 -1.506 -2.892", "H -2.806 -3.700 -1.166", "H -3.419 -2.467 -3.176", "H -3.863 -1.501 -0.984", "H -2.893 -2.946 1.829", "H -3.569 -0.852 2.477", "H -1.785 -1.855 3.529", "H 2.857 0.902 4.148", "H 3.704 -0.281 3.648", "H 1.934 2.019 -1.658", "H 3.585 1.262 2.179", "H 1.337 -0.667 0.056", "H -0.551 1.549 0.707", "H -1.682 0.465 0.923", "H 0.520 2.893 -3.114", "H 1.175 1.614 -3.684", "H -0.440 1.084 -2.254", "H -1.351 0.941 -0.788"], "the products' complex": ["O 1.179 1.539 -0.066", "Ge 2.166 0.122 -0.664", "Si 4.301 0.095 0.429", "Si -1.183 -0.579 -3.423", "O 1.140 -1.786 2.461", "O -3.272 -0.051 1.054", "P -1.721 -0.014 0.920", "O -1.396 1.313 0.139", "O -1.346 -1.216 -0.023", "O -1.057 -0.087 2.256", "O -4.731 0.135 -1.065", "O 1.229 -1.382 -0.219", "O 1.085 1.644 2.646", "H 1.281 1.674 0.913", "H 2.046 0.201 -2.188", "H 5.104 -1.023 -0.123", "H 4.077 -0.101 1.881", "H 4.981 1.389 0.181", "H -1.053 -0.387 -4.890", "H -0.759 0.658 -2.730", "H -2.602 -0.873 -3.102", "H 0.343 -1.207 2.493", "H 1.830 -1.284 2.921", "H -3.822 0.028 0.199", "H -0.398 1.437 -0.035", "H -0.341 -1.309 -0.182", "H -4.877 1.062 -1.315", "H -4.288 -0.261 -1.834", "H -0.330 -1.715 -3.003", "H 1.341 -1.607 0.743", "H 0.800 2.497 3.006", "H 0.273 1.088 2.621"], "saddle 4": ["O -3.554 1.051 0.153", "Ge -2.291 0.638 1.354", "Si -3.231 -0.658 3.139", "Si -1.499 -1.417 -0.163", "O 4.381 0.221 -0.029", "O 0.669 0.402 0.243", "P 1.047 1.422 -0.849", "O 1.137 0.652 -2.234", "O 2.492 1.978 -0.520", "O 0.128 2.587 -1.010", "O 2.468 -1.613 0.577", "O -2.437 2.533 -1.792", "O 2.063 -1.806 -2.126", "H -3.183 1.620 -0.579", "H -1.380 1.839 1.629", "H -2.243 -1.703 3.493", "H -3.486 0.246 4.285", "H -4.486 -1.259 2.633", "H -0.456 -2.349 0.307", "H -2.847 -1.934 0.167", "H -1.400 -1.055 -1.589", "H 4.940 0.500 0.713", "H 3.846 -0.535 0.313", "H -0.706 0.005 0.435", "H 1.514 -0.285 -2.198", "H 3.218 1.300 -0.333", "H 2.307 -2.236 1.302", "H 1.756 -0.928 0.621", "H -1.473 2.527 -1.544", "H -2.481 2.070 -2.642", "H 2.910 -1.896 -2.588", "H 2.276 -1.915 -1.168"], "intermediate 3": ["O -2.840 1.211 0.411", "Ge -2.205 0.267 1.758", "Si -0.112 0.830 2.795", "Si -1.454 -2.089 -0.391", "O 3.658 1.214 0.356", "O 0.201 0.213 0.034", "P 0.266 1.320 -0.998", "O 0.570 0.701 -2.435", "O 1.477 2.301 -0.672", "O -0.972 2.165 -1.128", "O 2.433 -1.207 0.300", "O -4.726 -0.140 -1.147", "O 2.403 -1.213 -2.432", "H -2.129 1.633 -0.177", "H -3.433 -0.384 2.410", "H 0.774 -0.345 2.720", "H 0.412 2.059 2.175", "H -0.487 1.090 4.209", "H -0.073 -2.585 -0.291", "H -2.433 -3.201 -0.343", "H -1.739 -1.174 -1.505", "H 3.822 1.551 1.250", "H 3.362 0.279 0.478", "H -1.756 -1.372 0.934", "H 1.282 -0.010 -2.450", "H 2.302 1.877 -0.280", "H 1.542 -0.757 0.296", "H 2.376 -1.944 0.925", "H -4.061 0.359 -0.623", "H -4.253 -0.399 -1.951", "H 3.259 -0.905 -2.768", "H 2.536 -1.347 -1.463"], "saddle 5": ["O -2.160 -0.733 1.009", "Ge -1.008 -1.534 2.074", "Si 1.241 -0.898 2.627", "Si -0.430 -3.459 -0.545", "O -1.706 3.520 -1.093", "O 1.757 1.456 -0.695", "P 0.450 0.526 -0.828", "O 0.147 0.416 -2.379", "O -0.706 1.203 -0.115", "O 0.839 -0.828 -0.323", "O -0.812 1.430 2.736", "O -0.718 2.640 -3.466", "O 3.366 -1.776 -0.716", "H -0.199 1.260 -2.820", "H -1.867 -2.484 2.922", "H 1.200 -0.846 4.110", "H 1.655 0.391 2.061", "H 2.082 -2.033 2.190", "H -1.202 -2.534 -1.389", "H 0.992 -3.605 -0.894", "H -0.481 -2.965 0.901", "H -1.217 4.261 -0.704", "H -1.097 -4.779 -0.445", "H 1.602 2.394 -0.901", "H -1.729 0.014 0.509", "H -1.342 2.708 -0.656", "H -1.749 1.595 2.923", "H -0.736 1.532 1.763", "H -1.131 3.075 -2.675", "H -1.442 2.506 -4.096", "H 2.453 -1.425 -0.573", "H 3.947 -1.028 -0.513"]}, "run_times": ["search by a learned potential (OrbMol-v2) plus a model of solvation (32 atoms): 912 s on 32 vCPUs (Intel Xeon).", "convergence of saddles, with the descents to their ends, by B3LYP-D4 in C-PCM water, in PySCF, 7 runs (32 atoms): 911 to 1,642 s each on 16 vCPUs (AMD EPYC).", "relaxation of the lowest candidates by B3LYP-D4 in C-PCM water, in PySCF, 6 runs (32 atoms): 68 to 772 s each on 16 vCPUs (AMD EPYC, Intel Xeon).", "vibrations by B3LYP-D4 in C-PCM water, in PySCF, 10 runs (32 atoms): 888 to 1,745 s each on 32 vCPUs (AMD EPYC, Intel Xeon).", "def2-TZVPD single points in PySCF, in four functionals in SMD water, and in ωB97M-V also in C-PCM and a vacuum, 12 runs (32 atoms): 867 to 1,715 s each on 8 vCPUs (AMD EPYC, Intel Xeon).", "search by a learned potential (OrbMol-v2) plus a model of solvation, 2 runs (12 to 20 atoms): 15 to 636 s each on 16 vCPUs (AMD EPYC, Intel Xeon).", "relaxation of the lowest candidates by B3LYP-D4 in C-PCM water, in PySCF, 4 runs (3 to 12 atoms): 15 to 96 s each on 4 vCPUs (AMD EPYC).", "vibrations by B3LYP-D4 in C-PCM water, in PySCF, 4 runs (3 to 12 atoms): 7 to 249 s each on 4 vCPUs (AMD EPYC, Intel Xeon).", "relaxation of the lowest candidates by B3LYP-D4 in C-PCM water, in PySCF (20 atoms): 182 s on 8 vCPUs (AMD EPYC).", "vibrations by B3LYP-D4 in C-PCM water, in PySCF (20 atoms): 343 s on 16 vCPUs (AMD EPYC).", "search by a learned potential (OrbMol-v2) plus a model of solvation, 3 runs (3 to 10 atoms): 10 to 291 s each on 4 vCPUs (AMD EPYC).", "def2-TZVPD single points in PySCF, in four functionals in SMD water, and in ωB97M-V also in C-PCM and a vacuum, 5 runs (3 to 20 atoms): 18 to 464 s each on 4 vCPUs (AMD EPYC, Intel Xeon)."]}